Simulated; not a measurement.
{"formula": "AgTeO4", "space_group": "P2_1/c", "property": "lattice thermal conductivity", "of": {"temperature_K": 300}, "method": {"name": "the phonons' Boltzmann equation with three-phonon, four-phonon and isotope scattering but none by spins, and wave-like tunnelling between branches, on forces from r²SCAN", "program": "The DFT code, phono3py 4.13 and FourPhonon 1.3, with our own scripts for the force constants", "known_error": "In our test of r²SCAN near 300 K on 44 crystals that are bonded in three dimensions, it lay typically 13% above single crystals' measured values and 50% above polycrystals', and one in ten was off by a factor of 2. None of those was a metal or a magnet, or held hydrogen."}, "notes": ["The conductivity is a mean over directions, for the perfect lattice as it is at 0 K, whether or not that survives to this temperature.", "The force constants were fitted to the forces in 58 randomly displaced supercells, without the long-range forces of Born charges, for which the crystal's gap in r²SCAN is too narrow.", "The forces are those of the antiferromagnetic state that was calculated, at 0 K. Heat that the spins carry is left out, and so is their scattering of phonons. That scattering would lower the lattice's part, above all where the spins are disordered. In our test at 300 K, MnF₂, MnO and MnTe, and NiO and Fe₂O₃ with a U, came out at 0.7 to 1.4 times their measured conductivities, but Cr₂O₃ at 3.4 times.", "The strongest bonds set the cubic forces' share, which says little of a loosely held atom.", "The carriers' medians are weighted by the heat that each mode carries, and that of the free path needn't be the product of the other two. These medians follow whichever modes still carry the heat, so more scattering can raise them.", "The carriers' speed along a direction is only its part that way, and the figures that name no direction are of the mean.", "Branches are counted from the lowest at each wavevector.", "The phonons' mesh has 729 wavevectors, and a listed mode's share of the heat is that of all its equivalent wavevectors together. The modes nearest Γ also stand for the longer waves that the mesh misses, so their shares, and those of the lowest frequencies, depend on the mesh.", "Tunnelling between branches is in the conductivity, and is left out of the shares of the heat and of the medians.", "The crystal is taken as perfectly ordered, and any mixing of its elements on one kind of site, as in a solid solution, would usually lower the conductivity, and greatly if their masses differ widely.", "An element's sites are numbered in the order in which the structure lists them.", "The heat capacity and the diffusivity too are the vibrations' alone.", "Wavevectors q are in the reciprocal axes of the conventional cell.", "The values leave out spin–orbit coupling.", "The remaining notes are on the crystal's structure and ground state.", "r²SCAN can choose the wrong magnetic order, or give one to a crystal that really has none."], "caution": "The crystal's structure or ground state is in some doubt; see the notes after the results.", "structure": {"cell": {"a": 5.679, "b": 4.829, "c": 5.393, "beta": 105.21}, "sites": [["Ag", "2a", 0, 0, 0], ["Te", "2d", 0.5, 0, 0.5], ["O", "4e", 0.1785, 0.1429, 0.3744], ["O", "4e", 0.3863, 0.6896, 0.2687]], "relaxed_in": "r²SCAN", "starting_structure": "a guess, made by putting other elements into another crystal's structure, and relaxing or resizing it with learned potentials"}, "values": {"conductivity_W_per_m_K": 14, "conductivity_by_axis_W_per_m_K": {"a": 8.4, "b": 12, "c": 18}, "principal_conductivities_W_per_m_K": [8.3, 12, 20], "isotopically_pure_conductivity_W_per_m_K": 14, "conductivity_in_100_nm_grains_W_per_m_K": 8.1, "conductivity_by_axis_within_one_100_nm_grain_W_per_m_K": {"a": 4.8, "b": 7.9, "c": 11}, "frequency_below_which_heat_is_carried_in_100_nm_grains_cm-1": {"50%": 93, "90%": 207}, "percent_of_heat_by_the_lowest_three_branches_in_100_nm_grains": 54, "lattice_thermal_diffusivity_mm2_per_s": 5.1, "isochoric_heat_capacity_MJ_per_m3_K": 2.68, "heat_carriers": {"median_free_path_nm": 53, "median_speed_km_per_s": 2.8, "median_lifetime_ps": 18, "percent_of_heat_capacity_that_carries_half_the_heat": 1.3}, "heat_carriers_along_the_best_direction": {"median_speed_km_per_s": 2.4, "median_lifetime_ps": 19, "percent_of_heat_capacity_that_carries_half_the_heat": 0.77}, "heat_carriers_along_the_worst_direction": {"median_speed_km_per_s": 1.7, "median_lifetime_ps": 20, "percent_of_heat_capacity_that_carries_half_the_heat": 0.62}, "frequency_below_which_heat_is_carried_cm-1": {"50%": 69, "90%": 170}, "percent_of_heat_by_frequency_cm-1": {"0 to 25": 4, "25 to 50": 30, "50 to 75": 20, "75 to 100": 15, "100 to 125": 10, "125 to 150": 8, "150 to 175": 4, "175 to 200": 3, "200 to 225": 1, "225 to 250": 1, "over 250": 4}, "percent_of_heat_by_branch": {"1": 25, "2": 22, "3": 23, "4": 4, "5": 7, "6": 4, "7 to 36": 16}, "modes_that_carry_the_most_heat": [{"branch": 3, "at": "q = (0, 0, 1/9)", "equivalent_wavevectors": 2, "frequency_cm-1": 49, "speed_km_per_s": 6.8, "lifetime_ps": 84, "percent_of_heat": 4.1}, {"branch": 3, "at": "q = (1/9, 0, 0)", "equivalent_wavevectors": 2, "frequency_cm-1": 35, "speed_km_per_s": 5.6, "lifetime_ps": 83, "percent_of_heat": 2.5}, {"branch": 3, "at": "q = (0, 1/9, 0)", "equivalent_wavevectors": 2, "frequency_cm-1": 41, "speed_km_per_s": 5.2, "lifetime_ps": 59, "percent_of_heat": 2.0}, {"branch": 3, "at": "q = (1/9, 0, −1/9)", "equivalent_wavevectors": 2, "frequency_cm-1": 39, "speed_km_per_s": 5.1, "lifetime_ps": 68, "percent_of_heat": 1.9}, {"branch": 2, "at": "q = (0, 0, 1/9)", "equivalent_wavevectors": 2, "frequency_cm-1": 31, "speed_km_per_s": 4.3, "lifetime_ps": 88, "percent_of_heat": 1.7}, {"branch": 3, "at": "q = (0, 1/9, 1/9)", "equivalent_wavevectors": 4, "frequency_cm-1": 68, "speed_km_per_s": 5.9, "lifetime_ps": 23, "percent_of_heat": 1.6}, {"branch": 2, "at": "q = (1/9, 0, 0)", "equivalent_wavevectors": 2, "frequency_cm-1": 19, "speed_km_per_s": 2.9, "lifetime_ps": 180, "percent_of_heat": 1.4}, {"branch": 1, "at": "q = (1/9, 1/9, 0)", "equivalent_wavevectors": 4, "frequency_cm-1": 28, "speed_km_per_s": 2.8, "lifetime_ps": 94, "percent_of_heat": 1.4}], "heat_capacity_weighted_anharmonic_linewidth_percent_of_frequency": 1.1, "cubic_forces_at_classical_thermal_displacements_percent_of_harmonic": 15, "four_phonon_percent_of_heat_carrying_phonons_scattering": 4, "tunnelling_percent_of_conductivity": 2}, "ground_state": {"method": "r²SCAN", "program": "dft", "energy_above_hull_meV_per_atom": 0, "magnetic_order": "antiferromagnetic"}, "notes_on_the_results": {"notes": ["The direction of the lowest principal value lies 7° from a.", "The conductivity would be 4% higher without four-phonon scattering, and unchanged in the relaxation-time approximation.", "Our own correction for the longest sound waves, which phono3py's mesh samples poorly, gives 12% of the conductivity.", "The grains' walls are taken to scatter every phonon. The conductivity in grains includes 0.24 W/(m K) of tunnelling, which was calculated again with the walls' scattering added to the modes' widths. The values by axis within one grain include tunnelling.", "By the fitted force constants, the lowest optical mode at Γ is 100 cm⁻¹, with 84% of its kinetic energy on Ag and 13% on Te; and the lowest mode of the waves that double the cell, at q = (1/2, 0, 0), is 55 cm⁻¹, moving the atoms mostly along b, with 72% of its kinetic energy on Te and 28% on O (18% on O2). A mode can be low because its atoms are heavy, so these shares needn't show which atom is held most loosely.", "A separate calculation of its harmonic spectrum, by frozen waves, found no imaginary mode at its own wavevectors.", "The remaining notes are on the crystal's structure and ground state.", "Learned potentials relaxed some other structures of this formula and put them higher, and DFT didn't calculate them, so one may still be lower.", "Without a U, the gap in r²SCAN of a compound with moments on an open d shell can be several times too narrow."]}, "run_times": {"this_property": ["Drawing of randomly displaced supercells: 3 s on 4 vCPUs (AMD EPYC).", "r²SCAN single point, 62 runs (spin-polarised): from 53 s (72 atoms, 24 k-points) to 4.6 min (120 atoms, 36 k-points) on 16 vCPUs (AMD EPYC), summing to 2.4 h.", "phono3py and FourPhonon, phonon Boltzmann transport with three-phonon scattering and randomly sampled four-phonon processes, after a fit of force constants to given forces (12 atoms, 729 three-phonon q-points): 7.4 min on 16 vCPUs (Intel Xeon).", "Together these used 40 vCPU-hours."]}}